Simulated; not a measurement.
{"formula": "ZnO", "space_group": "P6_3mc", "property": "a dopant's or impurity's charge states, levels and formation energy", "of": {"defect": "interstitial Ni"}, "series": ["Guests between the atoms in ZnO (P6_3mc)", "Ni between the atoms in different crystals"], "results": {"r²SCAN": {"method": {"name": "r²SCAN supercell at one k-point, searched from several starting structures in PBEsol, corrected for its size, and set against HSE06's band edges, with the energies of the states that are stable or nearly so from a larger supercell of 140 atoms", "program": "VASP 6.6.1 for the supercells and the alignment of the band edges, and our DFT code for the host's permittivities, gap in HSE06 and competing phases, with our own scripts for the search, the relaxations and the size correction", "known_error": "As it's run here, against 10 measured levels of interstitials (all in Si or Ge), this method was 0.08 eV off on average, or 7% of the gap (18% at worst), where guessing mid-gap is 27% off. Any that it didn't find in the gap (2) count as at its edge. That passed our mark. The tests of the method as it's run here weren't blind: the calculation, and our rules for which values count, were refined after results on those cases had been seen, though nothing was fitted to them. Formation energies were checked only for 8 interstitial 3d metals in Si, and were 0.43 eV (16%) from measured ones on average, and mostly too low.", "formation_energies": "They are VASP's, all lowered by 0.21 eV, which is our DFT code's difference from it on single points at a charge of +2, each with its own elements. That is because VASP's PAW files here are lighter. At a charge of 0 the shifted energy still lies about 0.15 eV below our DFT code's."}, "values": {"host_band_gap_in_HSE06_eV": 2.54, "stable_charges": [2, 1, 0], "further_charges_may_be_stable": true, "transition_levels": [{"charges": "+2/+1", "above_valence_band_eV": 2.08, "below_conduction_band_eV": 0.46}, {"charges": "+1/0", "above_valence_band_eV": 2.32, "below_conduction_band_eV": 0.23}], "formation_energy_with_fermi_level_at_valence_band_top_eV": {"+2": -1.2, "+1": 0.88, "0": 3.2}, "formation_energy_with_fermi_level_in_mid_gap_eV": 1.34, "growth_for_these_energies": {"favours_the_defect": "most", "chemical_potentials_from_elements_at_0_K_eV": {"Ni": 0.0}, "in_equilibrium_with": ["elemental Ni"]}, "unpaired_electrons": {"+2": 2, "+1": 1, "0": 0}, "capture_of_a_carrier": {"charge_before": 1, "captures": "hole", "zero_phonon_line_eV": 2.08, "relaxation_energy_eV": null, "mean_phonon_energy_meV": null, "huang_rhys_factor": null, "classical_barrier_to_nonradiative_capture_eV": null, "emission_peak_if_radiative_eV": null, "emission_width_at_300_K_eV": null}}, "bader_charges": {"method": "Bader's partition of r²SCAN's density in our DFT code, on VASP's structures and spins, in units of e. They are usually much smaller than formal charges.", "by_the_cell's_charge": {"+2": {"guest": 1.14, "nearest_neighbours": [{"element": "Zn", "count": 3, "mean_charge": 1.27, "in_the_perfect_crystal": 1.29}, {"element": "O", "count": 6, "mean_charge": -1.27, "in_the_perfect_crystal": -1.29}]}, "+1": {"guest": 0.63, "nearest_neighbours": [{"element": "O", "count": 2, "mean_charge": -1.22, "in_the_perfect_crystal": -1.29}]}, "0": {"guest": 0.28, "nearest_neighbours": [{"element": "Zn", "count": 1, "mean_charge": 0.99, "in_the_perfect_crystal": 1.29}, {"element": "O", "count": 2, "mean_charge": -1.23, "in_the_perfect_crystal": -1.29}]}}}, "second_code": {"method": "Our DFT code repeated the stable states in r²SCAN as single points on VASP's structures and spins, with its own PAW files and its own energies of the elements. It then searched each for a lower electronic state, with the spin free and the atoms held. The structures, the band edges, any change in a larger supercell and any hydrogen-like estimate are taken from the first calculation, so those aren't checked.", "levels_above_valence_band": {"(+2/+1)": {"VASP_eV": 2.08, "dft_eV": 2.14, "difference_as_percent_of_the_gap": 2.5}, "(+1/0)": {"VASP_eV": 2.32, "dft_eV": 2.4, "difference_as_percent_of_the_gap": 3.4}}, "formation_energy_from_the_elements_in_mid_gap": {"dft_eV": 1.34, "difference_as_percent": -13.8}, "search_by_charge": {"+2": "It found no state more than 0.05 eV lower.", "+1": "It found no state more than 0.05 eV lower.", "0": "It found no state more than 0.05 eV lower."}}, "g0w0": {"method": "Our DFT code ran G₀W₀ from r²SCAN, without spin–orbit coupling, on the host's own cell, with a k-mesh of 5×5×3, and on the defect's closed shells, with the supercell's 72 sites and one k-point. A closed shell's quasiparticle gives the level with the atoms held, and our own code corrects that for the cell's size, taking its charge as a point. VASP's energy of the relaxation that follows is added where an electron leaves, and subtracted where one arrives. A level that takes several electrons at once is the mean of its steps. These levels weren't converged in the cell's size or checked against measurements, and a d or f level can depend strongly on the functional from which G₀W₀ starts.", "host's_gap_eV": 3.06, "levels": {"(+1/0)": {"r²SCAN's_level_as_percent_of_HSE06's_gap": 91, "doubt": "Our DFT code warned of this quasiparticle, or it mixes several of r²SCAN's orbitals.", "G₀W₀'s_level_above_its_valence_band_eV": 2.99, "as_percent_of_its_gap": 98, "steps": [{"from_charge": 0, "to_charge": 1, "G₀W₀'s_level_with_the_atoms_held_eV": 2.36, "r²SCAN's_relaxation_energy_eV": 0.6, "change_in_a_larger_supercell_eV": 0.03}]}}}}, "HSE06": {"method": {"name": "HSE06 supercell at one k-point, with the atoms relaxed from where r²SCAN left them after a search in PBEsol, and also from where the other hybrid did, and corrected for its size, with r²SCAN's changes of energy in a larger supercell of 140 atoms", "program": "Our DFT code, after the semilocal runs in VASP 6.6.1, with our own scripts for the search, the relaxations and the size correction", "known_error": "As it's run here, against 9 measured levels of interstitials (all in Si or Ge), this method was 0.13 eV off on average, or 12% of the gap (28% at worst), where guessing mid-gap is 26% off. Any that it didn't find in the gap (2) count as at its edge. That missed our pass mark, since it lacked over a fifth of the levels. It gave no value for 1 more. The tests of the method as it's run here weren't blind: the calculation, and our rules for which values count, were refined after results on those cases had been seen, though nothing was fitted to them."}, "values": {"host_band_gap_eV": 2.54, "stable_charges": [2, 1, 0], "further_charges_may_be_stable": true, "transition_levels": [{"charges": "+2/+1", "above_valence_band_eV": 2.3, "below_conduction_band_eV": 0.24}, {"charges": "+1/0", "above_valence_band_eV": null, "below_conduction_band_eV": null}], "capture_of_a_carrier": {"charge_before": 1, "captures": "hole", "zero_phonon_line_eV": 2.3, "relaxation_energy_eV": 2.23, "mean_phonon_energy_meV": null, "huang_rhys_factor": null, "classical_barrier_to_nonradiative_capture_eV": null, "emission_peak_if_radiative_eV": null, "emission_width_at_300_K_eV": null}}}, "DD-RSH-CAM": {"method": {"name": "DD-RSH-CAM supercell at one k-point, with the atoms relaxed from where r²SCAN left them after a search in PBEsol, and corrected for its size, with r²SCAN's changes of energy in a larger supercell of 140 atoms", "program": "Our DFT code, after the semilocal runs in VASP 6.6.1, with our own scripts for the search, the relaxations and the size correction", "known_error": "As it's run here, against 9 measured levels of interstitials (all in Si or Ge), this method was 0.23 eV off on average, or 20% of the gap (54% at worst), and mostly too high, where guessing mid-gap is 26% off. Any that it didn't find in the gap (2) count as at its edge. That missed our pass mark, since it lacked over a fifth of the levels. It gave no value for 1 more. The tests of the method as it's run here weren't blind: the calculation, and our rules for which values count, were refined after results on those cases had been seen, though nothing was fitted to them."}, "values": {"host_band_gap_eV": 3.94, "stable_charges": null, "transition_levels": [{"charges": "+2/+1", "above_valence_band_eV": null, "below_conduction_band_eV": null}, {"charges": "+1/0", "above_valence_band_eV": null, "below_conduction_band_eV": null}]}}}, "formation_energy_from_the_elements_in_mid_gap": {"about": "The guest comes from its element at 0 K, and any atom that it replaces returns to its own, so no compound limits their chemical potentials. The Fermi level is in the middle of HSE06's gap, and each method has its own lowest charge there. The elements have r²SCAN's structures and magnetic orders in each method, but for weak moments and moves worth under 0.05 eV, and any change that r²SCAN found in a larger supercell is added in each. Unless it's noted otherwise, the r²SCAN and rev-vdW-DF2 values are VASP's, shifted by our DFT code's difference from it on single points in r²SCAN. The HSE06 value comes from the same code and supercells as its levels, with no dispersion forces. The rev-vdW-DF2 value comes from single points in VASP on r²SCAN's structures and spins, at each charge within 0.5 eV of the lowest in r²SCAN. HSE06's and rev-vdW-DF2's formation energies haven't been checked against measurements. HSE06's value rests on elemental Ni, and a hybrid is poorly suited to a magnetic metal. The shift of VASP's values is 0.21 eV downwards.", "r²SCAN": {"program": "VASP, shifted towards our DFT code", "charge": 2, "energy_eV": 1.34}, "HSE06": {"program": "our DFT code", "charge": 2, "energy_eV": 0.84, "by_charge_with_fermi_level_at_valence_band_top_eV": {"+2": -1.7, "+1": 0.6}}, "rev-vdW-DF2": {"program": "VASP, shifted towards our DFT code", "charge": 2, "energy_eV": 2.08}, "agreement": {"on_the_sign": "they agree", "spread_eV": 1.24, "spread_as_percent_of_the_mean_size": 87}}, "explaining_quantities": {"about": "These are for the first supercell, and the charges that came out stable, except those whose energy is only an estimate. Each functional relaxes from the last one's structure, and stops once it's predicted to gain under 8 meV more (16 in r²SCAN, after its first step), so distances may be a few hundredths of an Å off its own minimum, or still the last one's. One k-point can split bonds that should be equal, by as much as 6% for a soft centre in a narrow gap, and so a splitting of that size doesn't show a real distortion. A guest's move off its site may be false too. Orbitals are Kohn–Sham ones at the supercell's one k-point, which misses the band edges, and count from that functional's own valence-band top with no correction for the cell's charge, so they aren't transition levels. The nearest atoms needn't all be bonded.", "host_band_edges_on_r²SCAN's_structure_with_the_mean_potentials_aligned": {"r²SCAN": {"valence_band_top_eV": 0.0, "conduction_band_bottom_eV": 1.23}, "HSE06": {"valence_band_top_eV": -0.91, "conduction_band_bottom_eV": 1.63}}, "host_static_permittivity_in_r²SCAN_principal_values": [8.8, 8.8, 9.7], "r²SCAN": {"moments_and_shares": "within VASP's atomic spheres", "by_charge": {"+2": {"nearest_atoms_Å": {"O": [2.04, 2.04, 2.04, 2.24, 2.24, 2.3], "Zn": [2.38, 2.38, 2.38]}, "largest_move_of_a_host_atom_Å": 0.34, "the_cell's_moment_μB": 2, "moment_on_the_guest_μB": 1.57, "highest_filled_orbital": {"eV": -0.18, "percent_on_the_guest": 0}, "lowest_empty_orbital": {"eV": 1.79, "percent_on_the_guest": 67}}, "+1": {"nearest_atoms_Å": {"O": [1.78, 1.79], "Zn": [2.21, 2.56]}, "largest_move_of_a_host_atom_Å": 0.83, "the_cell's_moment_μB": 1, "moment_on_the_guest_μB": 0.88, "highest_filled_orbital": {"eV": 0.41, "percent_on_the_guest": 72}, "lowest_empty_orbital": {"eV": 1.58, "percent_on_the_guest": 84}}, "0": {"nearest_atoms_Å": {"O": [1.83, 1.84], "Zn": [2.15, 2.47]}, "largest_move_of_a_host_atom_Å": 0.7, "the_cell's_moment_μB": 0, "highest_filled_orbital": {"eV": 1.46, "percent_on_the_guest": 82}, "lowest_empty_orbital": {"eV": 2.29, "percent_on_the_guest": 14}}}}, "HSE06": {"moments_and_shares": "Hirshfeld's and Voronoi's, in our DFT code", "by_charge": {"+2": {"nearest_atoms_Å": {"O": [2.03, 2.04, 2.04, 2.23, 2.24, 2.28], "Zn": [2.36, 2.37, 2.38]}, "largest_move_of_a_host_atom_Å": 0.32, "the_cell's_moment_μB": 2, "moment_on_the_guest_μB": 1.66, "highest_filled_orbital": {"eV": -0.21, "percent_on_the_guest": 0}, "lowest_empty_orbital": {"eV": 3.2, "percent_on_the_guest": 1}}, "+1": {"nearest_atoms_Å": {"O": [1.77, 1.78], "Zn": [2.23, 2.58]}, "largest_move_of_a_host_atom_Å": 0.85, "the_cell's_moment_μB": 1, "moment_on_the_guest_μB": 0.95, "highest_filled_orbital": {"eV": 0.49, "percent_on_the_guest": 47}, "lowest_empty_orbital": {"eV": 3.39, "percent_on_the_guest": 3}}}}, "DD-RSH-CAM": {"moments_and_shares": "Hirshfeld's and Voronoi's, in our DFT code", "by_charge": {"+4": {"is_settled": false, "nearest_atoms_Å": {"O": [2.04, 2.05, 2.05, 2.21, 2.21, 2.25], "Zn": [2.36, 2.37, 2.37]}, "largest_move_of_a_host_atom_Å": 0.33, "the_cell's_moment_μB": 4, "moment_on_the_guest_μB": 1.8, "highest_filled_orbital": {"eV": -0.08, "percent_on_the_guest": 0}, "lowest_empty_orbital": {"eV": 2.91, "percent_on_the_guest": 0}}, "+2": {"is_settled": false, "nearest_atoms_Å": {"O": [2.03, 2.04, 2.04, 2.23, 2.23, 2.26], "Zn": [2.37, 2.37, 2.37]}, "largest_move_of_a_host_atom_Å": 0.33, "the_cell's_moment_μB": 2, "moment_on_the_guest_μB": 1.8, "highest_filled_orbital": {"eV": -0.23, "percent_on_the_guest": 0}, "lowest_empty_orbital": {"eV": 4.59, "percent_on_the_guest": 1}}}}}, "structure": {"host": {"relaxed_in": "r²SCAN", "relaxed_by": "our DFT code", "cell": {"a": 3.235, "c": 5.212}, "sites": [["Zn", "2b", "1/3", "2/3", 0], ["O", "2b", "1/3", "2/3", 0.3796]], "starting_structure": "a measured one from the Crystallography Open Database"}, "defect_in_r²SCAN": {"supercell_vectors_Å": [[9.706, 0.0, 0.0], [4.853, 8.406, 0.0], [0.0, 0.0, 10.423]], "the_16_nearest_atoms_from_the_guest_by_charge_Å": {"+2": [["O", -1.53, -0.89, 1.02], ["O", 0.01, 1.77, 1.03], ["O", 1.54, -0.88, 1.02], ["O", -1.51, 0.89, -1.4], ["O", 0.02, -1.75, -1.4], ["O", 1.57, 0.91, -1.42], ["Zn", -1.83, -1.06, -1.08], ["Zn", 1.87, -1.03, -1.05], ["Zn", 0.03, 2.14, -1.05], ["Zn", -1.7, 0.98, 1.84], ["Zn", 0.0, -1.97, 1.84], ["Zn", 1.72, 0.99, 1.84], ["Zn", 0.02, -3.72, -0.88], ["Zn", -3.21, 1.88, -0.88], ["Zn", 3.27, 1.89, -0.88], ["O", -3.23, 1.88, 1.09]], "+1": [["O", 0.97, -1.5, 0.0], ["O", -0.81, 1.59, 0.01], ["Zn", 1.54, 0.9, 1.31], ["Zn", -0.72, -2.31, 0.82], ["Zn", -2.37, 0.55, 0.82], ["Zn", 1.01, -1.33, -2.03], ["Zn", -0.66, 1.56, -2.02], ["O", -2.3, -1.32, 0.15], ["O", 1.0, 0.59, -2.49], ["Zn", -2.25, -1.29, -1.84], ["O", 2.76, 1.6, 0.12], ["O", 1.08, 0.63, 3.08], ["O", -0.66, -2.23, -2.5], ["O", -2.27, 0.56, -2.5], ["Zn", 2.61, -2.24, 0.78], ["Zn", -0.64, 3.39, 0.78]], "0": [["O", 1.01, -1.53, 0.02], ["O", -0.81, 1.65, 0.03], ["Zn", 1.52, 0.89, 1.24], ["Zn", -0.66, -2.22, 0.85], ["Zn", -2.26, 0.55, 0.84], ["Zn", 1.07, -1.24, -1.95], ["Zn", -0.55, 1.56, -1.95], ["O", -2.31, -1.33, 0.17], ["O", 1.1, 0.65, -2.54], ["Zn", -2.18, -1.24, -1.8], ["O", 2.85, 1.66, 0.17], ["O", -0.59, -2.19, -2.49], ["O", 1.16, 0.68, 3.08], ["O", -2.2, 0.6, -2.48], ["Zn", 2.64, -2.2, 0.81], ["Zn", -0.59, 3.4, 0.81]]}}}, "notes": {"on all the methods": ["Charges from +4 to 0 were calculated, in a supercell of 72 atoms whose images lie 9.7 Å apart. There, at one mean-value k-point, away from Γ, VASP relaxed 70 defect structures with PBEsol, and then, with r²SCAN, the best at each charge that the defect held. A relaxation stops, often at its first step in the second functional, once it is predicted to gain under 4 meV more in the first or 8 meV in the second (16 after its first step), and that gain is counted. One that runs out of steps may have up to 50 meV left. The size correction (after Kumagai and Oba) uses a static permittivity of 8.8 to 9.7 by axis. Of the structures in PBEsol, 36 began from random places, at charges of +2, +1 and 0. Where PBEsol left other forms near the best there, the lowest few were relaxed in r²SCAN too. Last, four in PBEsol began from the best structure of a nearby charge. That stage, with its finds carried to nearby charges, lowered the first supercell's own state by 0.12 eV at +1. Since the first supercell's size can decide between close structures, one more of them, at a charge of +1, was relaxed in r²SCAN in a larger one too. For the charge +1 such a structure lies 0.15 eV (6% of HSE06's gap) below the earlier choice there, and 0.12 eV above it in the first supercell. It takes that one's place in both cells. A structure that was replaced didn't go on to the hybrids, in which it could be the lower.", "Only its likeliest places and some random ones were calculated, so a lower one may have been missed.", "A guest that takes a host atom's site, and leaves that atom between the others, can count as this defect too, but the search often misses such forms. The values aren't compared with those of the two as separate defects, which may cost less.", "Only the nearest neighbours are listed, so longer bonds may be left out.", "Every value leaves out spin–orbit coupling, which in r²SCAN narrows the host's gap by 0.02 eV (2%).", "The host was relaxed with its symmetry kept. On a coarser k-mesh that both codes took, VASP's gap with the supercell's PAW files differs from our DFT code's in HSE06 by −0.058 eV (−2.3%), and in DD-RSH-CAM by −0.083 eV (−2.1%). The conduction-band bottom is set by our DFT code's gap, so depths below it from VASP's cells would change by as much against VASP's own.", "DD-RSH-CAM's share of exact exchange comes from the electronic permittivity in r²SCAN, and wasn't made self-consistent. Fitted to the screening in the random-phase approximation on r²SCAN's bands, its inverse range is 1.40 Å⁻¹.", "The search can still miss a lower structure. In 91 settled defects of a random sample, twelve further random starting structures at each charge that they held lowered the least energy at some Fermi level by over 0.1 eV in 11, in r²SCAN's first supercell. The median of those falls was 0.4 eV (17% of the gap), and the largest 1.9 eV. Counting unstable charges too, 27 of 424 states fell by over 0.1 eV. This record's values include no such further random structures.", "At a charge of +1, the stage with random starts replaced the search's earlier state, for a gain of under 0.5 eV. That earlier state may not have gone on to any larger supercell or hybrid, where it could be the lower. ", "To scale any error here, 0.1 eV is 3.9% of this crystal's gap in HSE06. The tests and other runs of ours that the methods' notes cite mostly used earlier builds of the programs."], "on r²SCAN": ["Aligned by the mean electrostatic potential, HSE06's valence-band top lies 0.92 eV below r²SCAN's, and its conduction-band bottom 0.40 eV above r²SCAN's, whose gap is 1.23 eV with the supercell's settings. Unless it is said below, a deep level stays put while those edges move, so its depth changes by that edge's shift.", "With r²SCAN, VASP also relaxed the states that are stable or nearly so in a larger supercell, of 140 atoms whose images lie 12.4 Å apart, and corrected them likewise. That changed their energies by −0.20 eV at +2, −0.10 eV at +1 and −0.07 eV at 0. The results include those changes, while the structures and the relaxation that follows a capture are the first cell's. Any other charge takes the change of the nearest one that was repeated, or of that one's earlier structure where the larger cell chose another. Counting from the valence-band top, and with the structures that the larger cell chose, the first cell alone gave (+2/+1) at 1.98 eV; (+1/0) at 2.29 eV. A still larger cell might move the formation energy by up to as much again, either way.", "At a charge of +2, with two unpaired electrons and 79% of the atoms' spin on one Ni, it has 6 O at 2.04 to 2.30 Å and 3 Zn at 2.38 Å. At a charge of +1, with one unpaired electron and 81% of the atoms' spin on one Ni, it has 2 O at 1.79 Å, and one Zn atom has moved 0.8 Å away from it. At a charge of 0, it has 2 O at 1.84 Å and 1 Zn at 2.15 Å.", "At a charge of +1 the defect can capture a hole from the valence-band top, which frees 2.08 eV. The atoms then move, by 11.8 amu^½ Å in mass-weighted distance. Any error in HSE06's gap passes into these energies. With the atoms held, the captured hole's level lies near its band as the supercell's own run has that, which needn't be at the edge from which these energies count. So it may be mixed with that band's states, which would weaken the forces, and the relaxation energy, the phonons' energy, the Huang–Rhys factor, the barrier and any emission aren't settled. This isn't the light of a transition within Ni's own d or f shells, which wasn't calculated. In our tests of an earlier version of this method in GaN, emission peaks were 0.15 to 0.9 eV too low, or 4 to 26% of its gap.", "Where Ni has a partly filled d or f shell, its levels are less sure, since r²SCAN misplaces such a shell. No run was made at a negative charge, since the search stops where PBEsol shows no level of the defect's own for more electrons, so such a state isn't ruled out.", "No formation energy is given at a charge of +4, where the spin that lay lowest in PBEsol had some of its charge in a band, so that the one that was kept may be an excited state.", "With the Fermi level less than 0.60 eV above the valence-band top its energy is below zero, so it would form until it had pushed the Fermi level back.", "The charge +1 is stable by only 0.12 eV, which is within this method's error, so it may not be stable at all. HSE06 often makes so wide a gap too narrow, by a few tenths of an eV or, in the widest, by over 2 eV, so levels may lie further from one edge or both than is given, and one just inside the true gap may be missed. The edges' error also passes into the formation energies of charged states, and of those with a shallow or localised carrier.", "The chemical potentials rest on energies at 0 K in r²SCAN, by our DFT code, of the elements, the host and any competing phases, each relaxed within its symmetry and searched for lower magnetic states in small cells. Those phases were picked from lists of known and predicted crystals by earlier calculations and learned potentials' estimates, so one may have been missed. Unmeasured cells that seem to be only the host with a little of the guest weren't counted."], "on HSE06": ["Our DFT code then relaxed the perfect cell and six of the defect's structures in HSE06, on the same lattice. The perfect cell's atoms moved by up to 0.01 Å, which gained 0.00 eV, and the defect's structures were given the same moves beforehand. The valence-band top and the gap of 2.54 eV are HSE06's by our DFT code for the crystal's own cell, whose atoms were relaxed likewise, but on a k-mesh and with its symmetry kept. That hardly changed the gap.", "At each structure's end our DFT code searched for a lower electronic state, with the net spin free. The atoms were held in that search, so it can miss a state that is lower only once they have moved. For the states that count it found none more than 0.03 eV lower.", "At a charge of +4 the defect was also relaxed from the structure and spin that it has in DD-RSH-CAM, which gave no clearly lower state that it holds tightly.", "With r²SCAN, VASP also relaxed the states that are stable or nearly so in a larger supercell, of 140 atoms whose images lie 12.4 Å apart, and corrected them likewise. That changed their energies by −0.20 eV at +2, −0.10 eV at +1 and −0.07 eV at 0. HSE06 wasn't run in that cell, and its energies at those charges are given the same changes. Any other charge takes the change of the nearest one that was repeated, or of that one's earlier structure where the larger cell chose another.", "As the Fermi level rises through the gap, the defect's charge goes from +2 to +1, then 0. (+2/+1) lies 2.30 eV above the valence-band top and 0.24 eV below the conduction-band bottom. (+1/0) isn't settled: at a charge of 0, a further electron may well be held like the one before it, but this method can't show by how much. It isn't known whether the defect can turn negative.", "Counting from the valence-band top, the study from r²SCAN's energies, in the same gap, has (+2/+1) at 2.08 eV; (+1/0) at 2.32 eV.", "At a charge of +2, with two unpaired electrons and 83% of the atoms' spin on one Ni, it has 6 O at 2.03 to 2.28 Å and 3 Zn at 2.37 Å. At a charge of +1, with one unpaired electron and 84% of the atoms' spin on one Ni, it has 2 O at 1.78 Å, and one Zn atom has moved 0.9 Å away from it.", "The defect's own relaxation in HSE06 gained 0.78 eV at +4, 0.01 eV at +2, 0.02 eV at +1 and 0.02 eV at 0.", "At a charge of +1 the defect can capture a hole from the valence-band top, which frees 2.30 eV. The atoms then move, by 11.9 amu^½ Å in mass-weighted distance, and give 2.23 eV to phonons, so the emission peaks at 0.07 eV. Of that relaxation, 0.28 eV is the correction for the cell's size, mostly for the ions' polarisation beyond it. The motion and its forces are only those within the cell. Any error in HSE06's gap passes into these energies. So this capture's relaxation probably includes a step from one well to another, which one pair of parabolas doesn't describe, and no phonon energy, Huang–Rhys factor, barrier or width is given. This isn't the light of a transition within Ni's own d or f shells, which wasn't calculated. By these energies so much of what the capture frees goes to phonons that it would hardly give light, so its peak is only for information. This hybrid's light, as it's calculated here, wasn't checked against measurement.", "Where Ni has a partly filled d or f shell, its levels are less sure, since its starting structures and spins come from semilocal functionals, and a hybrid too can misplace such a shell.", "These further numbers aren't settled. By HSE06's own states, at +4, +2, +1 and 0, (+1/0) lies 0.15 eV inside the conduction band.", "HSE06 often makes so wide a gap too narrow, by a few tenths of an eV or, in the widest, by over 2 eV, so levels may lie further from one edge or both than is given, and one just inside the true gap may be missed."], "on DD-RSH-CAM": ["Our DFT code then relaxed the perfect cell and five of the defect's structures in DD-RSH-CAM, on the same lattice. The perfect cell's atoms moved by up to 0.01 Å, which gained 0.01 eV, and the defect's structures were given the same moves beforehand. The valence-band top and the gap of 3.94 eV are DD-RSH-CAM's by our DFT code for the crystal's own cell, whose atoms were relaxed likewise, but on a k-mesh and with its symmetry kept. That hardly changed the gap. DD-RSH-CAM's share of exact exchange falls from 100% at short range to 23% at long range, which is the inverse of the crystal's electronic permittivity, and is half way between at 0.3 Å.", "A charge of +4 isn't counted, since its last carriers may belong to the host, and stay near the defect only in so small a cell. But it may be a real state of the defect.", "At each structure's end our DFT code searched for a lower electronic state, with the net spin free. The atoms were held in that search, so it can miss a state that is lower only once they have moved. At a charge of 0 it found a state 0.10 eV lower, with a net moment of 0.0 μB, which isn't counted, since a carrier is in a band or a wide orbital there, which gains too much by exchange with itself in so small a cell.", "With r²SCAN, VASP also relaxed the states that are stable or nearly so in a larger supercell, of 140 atoms whose images lie 12.4 Å apart, and corrected them likewise. That changed their energies by −0.20 eV at +2, −0.10 eV at +1 and −0.07 eV at 0. DD-RSH-CAM wasn't run in that cell, and its energies at those charges are given the same changes. Any other charge takes the change of the nearest one that was repeated, or of that one's earlier structure where the larger cell chose another.", "As the Fermi level rises through the gap, the defect's charge seems to go from +4 to +2, then +1, then 0. (+4/+2) isn't settled: at a charge of +3, a further electron may well be held like the one before it, but this method can't show by how much. Whatever that state's energy, the charges +4 and +2 cross 0.20 eV above the valence-band top and 3.74 eV below the conduction-band bottom. The charge of +2 may not be stable at all, since the state at a charge of +3 may lie lower. (+2/+1) isn't settled: at a charge of +1, a further electron may well be held like the one before it, but this method can't show by how much. (+1/0) isn't settled: at a charge of +1, a further electron may well be held like the one before it, but this method can't show by how much. It isn't known whether the defect can turn negative.", "Counting from the valence-band top, the study from r²SCAN's energies, in HSE06's gap of 2.5 eV, has (+2/+1) at 2.08 eV; (+1/0) at 2.32 eV. That puts (+2/+1) 0.46 eV and (+1/0) 0.23 eV below HSE06's conduction-band bottom.", "At a charge of +2, with two unpaired electrons and 89% of the atoms' spin on one Ni, it has 6 O at 2.03 to 2.26 Å and 3 Zn at 2.37 Å. At a charge of +4, with four unpaired electrons and 86% of the atoms' spin on one Ni and two O, it has 6 O at 2.04 to 2.25 Å and 3 Zn at 2.36 Å.", "The defect's own relaxation in DD-RSH-CAM gained 0.83 eV at +4, 0.03 eV at +2, 0.07 eV at +1 and 0.11 eV at 0.", "Where Ni has a partly filled d or f shell, its levels are less sure, since its starting structures and spins come from semilocal functionals, and a hybrid too can misplace such a shell.", "These further numbers aren't settled. By DD-RSH-CAM's own states, at +4, +2, +1 and 0, (+1/0) lies 0.54 eV inside the conduction band, and (+2/+1) lies 0.67 eV inside the conduction band.", "In our tests on oxides of Zn, Cd or main-group metals, DD-RSH-CAM's gap was usually wider than the measured one, in nine of them by 0.7 eV on average. So this gap may be too wide, and levels may lie nearer one edge or both than is given.", "The search can miss holes that are trapped on separate anions, and the hybrid was given a further start for them only where its notes say so, on one choice of atoms. So a state with several holes may lie lower than any here, by some tenths of an eV or more, which would move or add levels on the valence band's side.", "No charge more positive than +4 was calculated, though it may reach one, so a level may be missing, and the formation energy too high."]}, "run_times": ["HSE06 single point, with a search for lower states, in our DFT code, 2 runs (72 to 73 atoms): 217 to 1,455 s each on 8 vCPUs (AMD EPYC, Intel Xeon).", "HSE06 relaxation, with a search for lower states, in our DFT code, 2 runs (72 to 73 atoms): 137 to 955 s each on 8 vCPUs (AMD EPYC, Intel Xeon).", "HSE06 band edges of the host in our DFT code (4 atoms): 7 s on 16 vCPUs (AMD EPYC).", "HSE06 relaxation of the host's own cell in our DFT code (4 atoms): 24 s on 8 vCPUs (Intel Xeon).", "HSE06 band edges of the host in our DFT code (4 atoms): 31 s on 8 vCPUs (Intel Xeon).", "HSE06 relaxation, with a search for lower states, in our DFT code, 2 runs (73 atoms): 18 to 28 s each on one H100.", "HSE06 relaxation, with a search for lower states, in our DFT code, 3 runs (73 atoms): 19 to 51 s each on one H200.", "DD-RSH-CAM single point, with a search for lower states, in our DFT code (72 atoms): 311 s on 8 vCPUs (AMD EPYC).", "DD-RSH-CAM relaxation, with a search for lower states, in our DFT code, 2 runs (72 to 73 atoms): 222 to 2,051 s each on 8 vCPUs (AMD EPYC).", "DD-RSH-CAM band edges of the host in our DFT code (4 atoms): 9 s on 16 vCPUs (AMD EPYC).", "DD-RSH-CAM relaxation of the host's own cell in our DFT code (4 atoms): 46 s on 8 vCPUs (Intel Xeon).", "DD-RSH-CAM band edges of the host in our DFT code (4 atoms): 44 s on 8 vCPUs (Intel Xeon).", "DD-RSH-CAM relaxation, with a search for lower states, in our DFT code, 5 runs (72 to 73 atoms): 20 to 174 s each on one H200.", "HSE06 single point of a reference in our DFT code (1 atoms): 104 s on 8 vCPUs (AMD EPYC).", "r²SCAN single point, with a search for lower states, in our DFT code, 4 runs (72 to 73 atoms): 30 to 85 s each on 8 vCPUs (AMD EPYC).", "r²SCAN single point of a reference in our DFT code (1 atoms): 5 s on 8 vCPUs (AMD EPYC).", "G₀W₀ of the host in our DFT code (4 atoms): 5 s on 32 vCPUs (AMD EPYC).", "G₀W₀ of a doped supercell in our DFT code (73 atoms): 141 s on 16 vCPUs (Intel Xeon)."]}